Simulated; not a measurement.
{"formula": "SrAgZn", "space_group": "Pnma", "property": "plasma frequency and Fermi velocity", "method": {"name": "r²SCAN", "program": "The DFT code and BoltzTraP2 26.3.1", "known_error": "In our tests on 28 metals, its plasma frequencies missed the measured ones by 13% in the median and were mostly too high, most of all in the magnets Fe and FeSn, at 1.7 and 2.6 times the measured."}, "notes": ["BoltzTraP2 interpolated the bands from 2142 irreducible k-points. The sums over the Fermi surface are at 300 K, without spin–orbit coupling. The plasma frequency is Drude's, unscreened. All electrons are taken to have one mean free path λ, which isn't calculated. Correlations that make electrons heavier are left out."], "values": {"plasma_frequency_eV": 4.46, "rms_fermi_velocity_1e5_m_per_s": 5.86, "resistivity_times_mean_free_path_1e-16_ohm_m2": 15.5, "lowest_plasma_frequency_eV": 3.45, "highest_plasma_frequency_eV": 5.41, "resistivity_times_mean_free_path_along_best_axis_1e-16_ohm_m2": 11.0, "resistivity_times_mean_free_path_along_worst_axis_1e-16_ohm_m2": 23.8}, "structure": {"cell": {"a": 7.786, "b": 4.766, "c": 7.919}, "sites": [["Sr", "4c", 0.0029, 0.25, 0.2015], ["Ag", "4c", 0.3097, 0.25, 0.9128], ["Zn", "4c", 0.1844, 0.25, 0.5829]], "relaxed_in": "r²SCAN", "starting_structure": "a calculated one from the Open Quantum Materials Database"}, "ground_state": {"method": "r²SCAN", "program": "dft", "energy_above_hull_meV_per_atom": 14, "magnetic_order": "none"}, "notes_on_the_results": {"notes": ["The plasma frequency is 5.41 eV along b, 4.30 along c and 3.45 along a, with a root mean square of 4.46. On their own k-mesh, these sums have 0.54 states per eV and atom at the Fermi level.", "The resistivity times λ is 11.0 × 10⁻¹⁶ Ω m² along b, 16.5 along c and 23.8 along a, with a harmonic mean of 15.5."]}, "run_times": {"this_property": ["r²SCAN single point with band energies, 10 runs (12 atoms, 160 k-points): from 11 s (bands at 54 k-points) to 48 s (bands at 850 k-points) on 16 vCPUs (AMD EPYC), summing to 4.3 min.", "BoltzTraP2, band interpolation and Boltzmann transport, 5 runs (12 atoms, 8 bands): from 4 s (54 irreducible k-points) to 35 s (2,142 irreducible k-points) on 4 vCPUs (AMD EPYC), summing to 63 s.", "Together these used 74 vCPU-minutes."]}}